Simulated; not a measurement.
{"material": "Bi(0001) on SrMoO₄(112) (scheelite structure)", "family": "metal films on oxides and halides", "design": {"metal": "Bi(0001)", "substrate": "SrMoO4(112)"}, "interface": "Bi(0001) on SrMoO₄(112) (scheelite structure)", "metal_structure": "α-arsenic", "model": "A clean film on a clean face, at 0 K. It is strained to a common cell with at least six of its atoms to a layer, and never to a smaller one or a multiple of that, even where the two lattices match, so it usually meets the face at many different sites. The work of adhesion is the work to part them, or twice the metal's surface energy if that is less. The contact angle follows from it by the Young–Dupré equation.", "method": "r²SCAN+rVV10 with PAW at 450 eV, in the DFT code. The learned potential PET-MAD searched for the face's reconstruction and the film's placing, and DFT relaxed the lowest that it found, with the ceramic's lower half held and the film's outer layers rigid. There is no dipole correction. Each material's crystal and surface energy, and an insulator's band edges, were calculated once beforehand, and aren't among this design's timed runs.", "check_against_measurements": {"summary": "The work of adhesion was compared with published wetting, mostly read at second hand (Harding 1970, Ogino 1973, Li 1992, Gladkikh 2015, and others). Nearly all is of liquid drops, whose works were divided by 0.78, the median ratio of the liquids' measured tensions to the calculated surface energies. On 46 pairs, changes were 0.73 J/m² off, against 0.84 for predicting none, but changes of substrate alone were no better than predicting none, and Fe, Co and Ni on silica came out about 1 J/m² too low. So the least change is supported only for a change of metal. A single contact angle, fitted to all pairs, does better, at 0.60. Pairs that reacted in the laboratory were left out, though some are allowed here, such as Ti on MgO. The angle was not scored, and the height and the barrier are unchecked. Three pairs that were found later, on Y₂O₃ and BaTiO₃, were missed by 0.4 to 0.6 J/m², and leave those figures nearly as they are. Only 16 of the listed crystals were compared, so the rest are unchecked, as are films of Sb, Bi and compounds.", "properties": {"work of adhesion": {"bar": "missed, with an error in a change of 0.73 J/m² where at most 0.45 was allowed, and 73% of signs right where 80% were needed", "least_change_taken_as_resolved": "0.8 J/m²"}}, "failed": {"a work of adhesion's change between two substrates": "an error in a change of 0.68 J/m², against a bar of 0.45 and 0.60 for predicting no change"}}, "warnings": ["There is no Hubbard U, and no spin unless the metal is a magnet, so electrons that pass to the oxide's cations are poorly described.", "There is no spin–orbit coupling, which weakens the bonds of metallic bismuth, and lowers the conduction edge of a compound of lead or bismuth."], "work_of_adhesion_J_per_m2": 0.34, "work_to_part_J_per_m2": 0.34, "work_to_part_before_sides_relax_J_per_m2": 0.36, "work_to_part_by_PET_MAD_J_per_m2": 0.19, "given_back_as_sides_relax_J_per_m2": {"film": 0.01, "ceramic": 0.02}, "contact_angle_degrees": 85, "metal_surface_energy_J_per_m2": 0.31, "ceramic_surface_energy_mean_of_both_faces_J_per_m2": 0.75, "first_layer_above_highest_ceramic_atom_angstrom": 1.87, "first_layer_to_nearest_ceramic_atom": {"Bi–O": {"least_angstrom": 2.73, "mean_angstrom": 3.17, "film_atoms": 6, "film_atoms_near_the_least": 2, "near_means_within_angstrom": 0.35}, "Bi–Sr": {"least_angstrom": 3.65, "mean_angstrom": 4.25, "film_atoms": 6, "film_atoms_near_the_least": 1, "near_means_within_angstrom": 0.35}, "Bi–Mo": {"least_angstrom": 3.65, "mean_angstrom": 4.25, "film_atoms": 6, "film_atoms_near_the_least": 1, "near_means_within_angstrom": 0.35}}, "in_the_top_angstrom_of_a_cell_of_the_bare_face": "2 O", "area_angstrom2": 107.5, "film_principal_strains": [0.0413, -0.0274], "angle_as_laid_between_film_shortest_in_plane_bond_and_face_shortest_repeat_degrees": 0.0, "k_mesh": [4, 2, 1], "electron_barrier_with_HSE06_edges_eV": 1.21, "ceramic_HSE06_gap_on_its_mesh_eV": 5.23, "barrier_range_over_the_middle_atoms_eV": 0.55, "barrier_definition": "The bulk's HSE06 conduction edge, lined up on the electrostatic potential at the slab's middle atoms, less the slab's r²SCAN+rVV10 Fermi level. The range is the span of those atoms' line-ups. That span is between single sites of a thin, relaxed slab, and isn't the mean's error. In 173 test designs the innermost atoms alone moved the mean by at most about 0.25 eV.", "bulk_HSE06_and_r2SCAN_edges_seconds_on_16_CPUs": 236, "crystals": ["SrMoO₄ is indexed in I41/a, with a = 5.385 Å, c = 11.894 Å, as DFT relaxed it. It started from the Crystallography Open Database's entry 4001303, which PET-MAD relaxed first.", "Bi is indexed in R-3m, with a = 4.521 Å, c = 12.034 Å, as DFT relaxed it. It started from the Crystallography Open Database's entry 9009658, which PET-MAD relaxed first."], "structure_relaxed_by_PET_MAD": {"cell_angstrom": [[-7.615, 0.0, 0.0], [0.0, -14.123, 0.0], [0.0, 0.0, 32.642]], "elements": ["O", "O", "O", "O", "O", "O", "O", "O", "Sr", "Sr", "Mo", "Mo", "Sr", "Sr", "Mo", "Mo", "O", "O", "O", "O", "O", "O", "O", "O", "O", "O", "O", "O", "O", "O", "O", "O", "Mo", "Mo", "Sr", "Sr", "Sr", "Sr", "Mo", "Mo", "O", "O", "O", "O", "O", "O", "O", "O", "O", "O", "O", "O", "O", "O", "O", "O", "Sr", "Sr", "Mo", "Mo", "Sr", "Sr", "Mo", "Mo", "O", "O", "O", "O", "O", "O", "O", "O", "Bi", "Bi", "Bi", "Bi", "Bi", "Bi", "Bi", "Bi", "Bi", "Bi", "Bi", "Bi", "Bi", "Bi", "Bi", "Bi", "Bi", "Bi", "Bi", "Bi", "Bi", "Bi", "Bi", "Bi", "Bi", "Bi", "Bi", "Bi", "Bi", "Bi", "Bi", "Bi", "Bi", "Bi", "Bi", "Bi"], "positions_angstrom": [[-1.672, -0.771, 5.5], [-1.672, -7.832, 5.5], [-1.371, -4.62, 6.338], [-1.371, -11.681, 6.338], [-7.15, -2.454, 6.568], [-7.15, -9.515, 6.568], [-6.095, -5.081, 6.823], [-6.095, -12.143, 6.823], [-3.707, -4.194, 7.239], [-3.707, -11.255, 7.239], [-1.956, -0.568, 7.163], [-1.956, -7.629, 7.163], [-5.834, -0.481, 7.258], [-5.834, -7.542, 7.258], [-7.544, -4.057, 7.159], [-7.544, -11.119, 7.159], [-3.451, -6.621, 7.301], [-3.451, -13.682, 7.301], [-2.409, -2.161, 7.852], [-2.409, -9.222, 7.852], [-0.489, -6.972, 7.988], [-0.489, -14.033, 7.988], [-5.3, -2.66, 8.649], [-5.3, -9.722, 8.649], [-0.297, -4.037, 8.914], [-0.297, -11.099, 8.914], [-5.249, -6.779, 9.538], [-5.249, -13.84, 9.538], [-3.442, -4.562, 9.692], [-3.442, -11.624, 9.692], [-2.374, -0.118, 10.152], [-2.374, -7.18, 10.152], [-5.711, -2.628, 10.372], [-5.711, -9.69, 10.372], [0.0, -6.159, 10.372], [0.0, -13.22, 10.372], [-1.904, -2.629, 10.372], [-1.904, -9.69, 10.372], [-3.808, -6.159, 10.372], [-3.808, -13.22, 10.372], [-7.131, -1.603, 10.624], [-7.13, -8.66, 10.624], [-6.082, -4.213, 11.091], [-6.074, -11.279, 11.083], [-4.277, -2.021, 11.234], [-4.267, -9.08, 11.214], [-1.571, -4.732, 11.902], [-1.596, -11.796, 11.854], [-4.208, -6.127, 12.105], [-4.205, -13.193, 12.106], [-1.386, -1.81, 12.836], [-1.396, -8.884, 12.787], [-7.116, -6.644, 12.98], [-7.108, -13.68, 12.924], [-6.083, -2.136, 13.571], [-6.06, -9.234, 13.468], [-3.701, -1.218, 13.507], [-3.698, -8.292, 13.483], [-1.966, -4.73, 13.644], [-1.939, -11.776, 13.602], [-5.795, -4.586, 13.546], [-5.748, -11.67, 13.52], [-7.564, -1.12, 13.655], [-7.554, -8.25, 13.618], [-3.406, -3.697, 13.963], [-3.381, -10.753, 13.954], [-2.364, -6.343, 14.236], [-2.334, -13.379, 14.196], [-0.539, -4.18, 14.513], [-0.475, -11.22, 14.415], [-0.231, -8.125, 15.32], [-0.271, -0.872, 15.336], [-9.259, -2.353, 17.305], [-12.954, -0.026, 17.224], [-9.232, -7.012, 17.364], [-13.0, -4.719, 17.352], [-9.24, -11.769, 17.325], [-12.977, -9.354, 17.262], [-10.45, -4.658, 18.979], [-14.268, -2.315, 18.818], [-10.424, -9.406, 18.916], [-14.252, -7.072, 18.902], [-10.426, 0.001, 18.911], [-14.193, -11.764, 18.776], [-11.468, -2.366, 21.518], [-7.661, -0.013, 21.518], [-11.468, -7.074, 21.518], [-7.661, -4.72, 21.518], [-11.468, -11.781, 21.518], [-7.661, -9.428, 21.518], [-8.93, -2.366, 23.131], [-12.738, -0.013, 23.131], [-8.93, -7.074, 23.131], [-12.738, -4.72, 23.131], [-8.93, -11.781, 23.131], [-12.738, -9.428, 23.131], [-10.199, -4.72, 25.53], [-14.007, -2.366, 25.53], [-10.199, -9.428, 25.53], [-14.007, -7.074, 25.53], [-10.199, -0.013, 25.53], [-14.007, -11.781, 25.53], [-11.468, -2.366, 27.142], [-7.661, -0.013, 27.142], [-11.468, -7.074, 27.142], [-7.661, -4.72, 27.142], [-11.468, -11.781, 27.142], [-7.661, -9.428, 27.142]]}, "structure_relaxed_by_DFT": {"cell_angstrom": [[-7.615, 0.0, 0.0], [0.0, -14.123, 0.0], [0.0, 0.0, 32.642]], "elements": ["O", "O", "O", "O", "O", "O", "O", "O", "Sr", "Sr", "Mo", "Mo", "Sr", "Sr", "Mo", "Mo", "O", "O", "O", "O", "O", "O", "O", "O", "O", "O", "O", "O", "O", "O", "O", "O", "Mo", "Mo", "Sr", "Sr", "Sr", "Sr", "Mo", "Mo", "O", "O", "O", "O", "O", "O", "O", "O", "O", "O", "O", "O", "O", "O", "O", "O", "Sr", "Sr", "Mo", "Mo", "Sr", "Sr", "Mo", "Mo", "O", "O", "O", "O", "O", "O", "O", "O", "Bi", "Bi", "Bi", "Bi", "Bi", "Bi", "Bi", "Bi", "Bi", "Bi", "Bi", "Bi", "Bi", "Bi", "Bi", "Bi", "Bi", "Bi", "Bi", "Bi", "Bi", "Bi", "Bi", "Bi", "Bi", "Bi", "Bi", "Bi", "Bi", "Bi", "Bi", "Bi", "Bi", "Bi", "Bi", "Bi"], "positions_angstrom": [[-1.672, -0.771, 5.5], [-1.672, -7.832, 5.5], [-1.371, -4.62, 6.338], [-1.371, -11.681, 6.338], [-7.15, -2.454, 6.568], [-7.15, -9.515, 6.568], [-6.095, -5.081, 6.823], [-6.095, -12.143, 6.823], [-3.707, -4.194, 7.239], [-3.707, -11.255, 7.239], [-1.956, -0.568, 7.163], [-1.956, -7.629, 7.163], [-5.834, -0.481, 7.258], [-5.834, -7.542, 7.258], [-7.544, -4.057, 7.159], [-7.544, -11.119, 7.159], [-3.451, -6.621, 7.301], [-3.451, -13.682, 7.301], [-2.409, -2.161, 7.852], [-2.409, -9.222, 7.852], [-0.489, -6.972, 7.988], [-0.489, -14.033, 7.988], [-5.3, -2.66, 8.649], [-5.3, -9.722, 8.649], [-0.297, -4.037, 8.914], [-0.297, -11.099, 8.914], [-5.249, -6.779, 9.538], [-5.249, -13.84, 9.538], [-3.442, -4.562, 9.692], [-3.442, -11.624, 9.692], [-2.374, -0.118, 10.152], [-2.374, -7.18, 10.152], [-5.711, -2.628, 10.372], [-5.711, -9.69, 10.372], [0.0, -6.159, 10.372], [0.0, -13.22, 10.372], [-1.904, -2.629, 10.372], [-1.904, -9.69, 10.372], [-3.808, -6.159, 10.372], [-3.808, -13.22, 10.372], [-7.137, -1.606, 10.607], [-7.139, -8.661, 10.597], [-6.07, -4.222, 11.067], [-6.054, -11.288, 11.063], [-4.278, -2.009, 11.223], [-4.263, -9.057, 11.185], [-1.558, -4.734, 11.846], [-1.598, -11.807, 11.776], [-4.2, -6.118, 12.1], [-4.198, -13.195, 12.101], [-1.404, -1.802, 12.794], [-1.427, -8.878, 12.73], [-7.107, -6.655, 12.919], [-7.093, -13.675, 12.844], [-6.095, -2.156, 13.471], [-6.066, -9.274, 13.31], [-3.704, -1.231, 13.541], [-3.708, -8.306, 13.499], [-1.968, -4.739, 13.588], [-1.931, -11.782, 13.528], [-5.812, -4.598, 13.541], [-5.743, -11.696, 13.552], [-7.555, -1.114, 13.577], [-7.544, -8.28, 13.522], [-3.413, -3.716, 13.899], [-3.381, -10.769, 13.869], [-2.335, -6.358, 14.172], [-2.278, -13.396, 14.118], [-0.56, -4.17, 14.47], [-0.472, -11.188, 14.316], [-0.154, -8.187, 15.226], [-0.208, -0.841, 15.255], [-9.313, -2.376, 17.097], [-12.953, -0.012, 17.016], [-9.283, -7.028, 17.184], [-12.996, -4.766, 17.163], [-9.28, -11.777, 17.167], [-12.982, -9.356, 17.097], [-10.462, -4.678, 18.822], [-14.285, -2.345, 18.586], [-10.453, -9.419, 18.799], [-14.282, -7.08, 18.732], [-10.454, -0.02, 18.761], [-14.219, -11.776, 18.594], [-11.577, -2.35, 21.167], [-7.769, 0.003, 21.167], [-11.577, -7.058, 21.167], [-7.769, -4.704, 21.167], [-11.577, -11.766, 21.167], [-7.769, -9.412, 21.167], [-9.038, -2.35, 22.78], [-12.846, 0.003, 22.78], [-9.038, -7.058, 22.78], [-12.846, -4.704, 22.78], [-9.038, -11.766, 22.78], [-12.846, -9.412, 22.78], [-10.307, -4.704, 25.178], [-14.115, -2.35, 25.178], [-10.307, -9.412, 25.178], [-14.115, -7.058, 25.178], [-10.307, 0.003, 25.178], [-14.115, -11.766, 25.178], [-11.577, -2.35, 26.791], [-7.769, 0.003, 26.791], [-11.577, -7.058, 26.791], [-7.769, -4.704, 26.791], [-11.577, -11.766, 26.791], [-7.769, -9.412, 26.791]]}, "run_times": ["search of a film's placings with PET-MAD (108 atoms): 164 s on 16 vCPUs (AMD EPYC).", "r²SCAN+rVV10 relaxation of a slab, 5 runs (36 to 108 atoms): 44 to 522 s each on 16 vCPUs (AMD EPYC).", "r²SCAN+rVV10 levels of a slab (108 atoms): 142 s on 16 vCPUs (AMD EPYC)."]}